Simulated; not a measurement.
{"formula": "GaGeV8S16", "space_group": "P-4m2", "property": "relaxed structure and formation energy", "method": {"name": "r²SCAN", "program": "dft", "known_error": "On compounds other than oxides and halides in our tests, it missed measured formation enthalpies by 0.06 eV per atom and volumes by 1.6% on average. Its competing phases and elements may have used any of our builds. Put on one zero, their energies agreed within 0.13 meV per atom in nine of ten, but about one magnetic run in fifty ended in another state."}, "notes": ["A learned potential took the relaxation's first steps, and DFT finished it. No distortion of lower symmetry was looked for, except any that an order of spins or orbitals brings, so the crystal may be unstable against one.", "The hull is built from a list of measured and predicted phases of these elements, in the same method. Most of those were relaxed by a learned potential and then loosely by DFT, which in a few left the potential's cell as it was.", "In our tests the cohesive energies of 22 transition metals missed by 0.4 eV per atom on average, and a compound carries its elements' errors in proportion.", "A label such as V1 counts that element's sites, in the structure's order.", "Our list of phases has no other structure of this formula, so none was compared.", "The relaxed crystal is itself among the listed phases, one from the Materials Project.", "r²SCAN can choose the wrong magnetic order, or give one to a crystal that really has none."], "caution": "Some of these results are doubtful; see the notes after them.", "structure": {"cell": {"a": 6.9, "c": 9.719}, "sites": [["Ga", "1a", 0, 0, 0], ["Ge", "1c", 0.5, 0.5, 0.5], ["V", "4j", 0.2169, 0, 0.3924], ["V", "4k", 0.2901, 0.5, 0.8956], ["S", "4j", 0.2535, 0, 0.6262], ["S", "4j", 0.2745, 0, 0.1337], ["S", "4k", 0.2348, 0.5, 0.6357], ["S", "4k", 0.2434, 0.5, 0.1289]], "relaxed_in": "r²SCAN", "before_relaxation": {"source": "a calculated one from the Materials Project", "space_group": "P-4m2", "cell": {"a": 6.877, "c": 9.722}, "sites": [["Ga", "1a", 0, 0, 0], ["Ge", "1c", 0.5, 0.5, 0.5], ["V", "4j", 0.2077, 0, 0.395], ["V", "4k", 0.29, 0.5, 0.8952], ["S", "4j", 0.2595, 0, 0.6282], ["S", "4j", 0.2742, 0, 0.1378], ["S", "4k", 0.228, 0.5, 0.6358], ["S", "4k", 0.2413, 0.5, 0.1291]]}}, "values": {"formation_energy_eV_per_atom": -1.088, "energy_above_hull_meV_per_atom": 2, "cohesive_energy_eV_per_atom": 4.6, "band_gap_eV": 0.24, "density_g_per_cm3": 3.81, "volume_Å3_per_atom": 17.8, "magnetic_order": "ferrimagnetic", "kind_of_order_is_decided_in_this_method": true, "net_moment_μB_per_formula_unit": 5.0, "dimensions_of_bonding": 3, "is_polar": false, "nearest_neighbours_Å": {"Ge–S": 2.26, "V–S": 2.29, "Ga–S": 2.3}, "neighbours": {"Ga": "4 S at 2.30 Å [GaS₄ tetrahedron]", "Ge": "4 S at 2.26 Å [GeS₄ tetrahedron]", "V1 and V2": "6 S at 2.29 to 2.55 Å and 3 V at 2.88 to 2.99 Å [VS₆ octahedron, uneven bonds, angles 75 to 101°]", "S1 and S4": "3 V at 2.29 to 2.31 Å", "S2": "1 Ga at 2.30 Å and 3 V at 2.55 Å", "S3": "1 Ge at 2.26 Å and 3 V at 2.55 Å"}, "lowest_mixture_of_other_formulas": [{"formula": "GaV4S8", "space_group": "F-43m", "share_of_atoms": 0.5, "formation_energy_eV_per_atom": -1.136, "structure_is_from": "the Materials Project"}, {"formula": "V5S8", "space_group": "C2/m", "share_of_atoms": 0.25, "formation_energy_eV_per_atom": -1.2, "structure_is_from": "the Materials Project"}, {"formula": "V3S4", "space_group": "C2/m", "share_of_atoms": 0.135, "formation_energy_eV_per_atom": -1.304, "structure_is_from": "the Materials Project"}, {"formula": "GeS2", "space_group": "P2_1/c", "share_of_atoms": 0.115, "formation_energy_eV_per_atom": -0.402, "structure_is_from": "the Materials Project"}], "energy_above_that_mixture_meV_per_atom": 2}, "notes_on_the_results": {"notes": ["Through its 4 S, Ga shares corners with 12 V. Through its 4 S, Ge shares corners with 12 V. Through its 6 S, V1 shares edges with 6 V, and corners with 1 Ga and 2 Ge. Through its 6 S, V2 shares edges with 6 V, and corners with 2 Ga and 1 Ge.", "The formation energy is relative to α-Ga, diamond Ge, bcc V and orthorhombic S₈.", "In its magnetic order, a distortion strains the crystal by up to 0.3% and shifts atoms by up to 0.03 Å, which is averaged out in the structure that is given. Before that averaging, V1 has 6 S at 2.28 to 2.56 Å.", "Whether the band gap is direct is left open, since the calculated cell is nearly 2 copies of a smaller one, whose bands it folds together.", "Calculated moments can open a gap as narrow as this crystal's in one that is really a metal, as r²SCAN's do in TaSe₂, though a real gap may also be wider."]}, "run_times": {"relaxation_and_ground_state": ["The learned potential PET-OMat, first guess at the structure, which DFT may not use (26 atoms): 7 s on 4 vCPUs (AMD EPYC).", "r²SCAN single point, 3 runs (26 atoms): from 30 s (96 k-points, light settings) to 70 s (36 k-points, spin-polarised) on 4 vCPUs (Intel Xeon), summing to 2.2 min.", "r²SCAN single point, 60 runs (spin-polarised): from 10 s to 4.1 min (both of those: 26 atoms, 96 k-points, light settings) on 16 vCPUs, summing to 54 min.", "r²SCAN relaxation, 15 runs (spin-polarised): from 32 s (52 atoms, 18 k-points, 7 steps) to 4.0 min (26 atoms, 96 k-points, 9 steps) on 16 vCPUs, summing to 23 min.", "r²SCAN single point (26 atoms, 96 k-points, spin-polarised, light settings): 2.8 min on 16 vCPUs (AMD EPYC).", "r²SCAN relaxation (26 atoms, 96 k-points, spin-polarised, 10 steps): 12 min on 16 vCPUs (AMD EPYC).", "r²SCAN single point with band energies, 2 runs (26 atoms, 96 k-points, spin-polarised): 60 s (bands at 25 k-points) and 63 s (bands at 80 k-points) on 16 vCPUs (AMD EPYC).", "Together these used 25 vCPU-hours."]}}